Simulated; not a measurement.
{"formula": "Cu9Au2Zn", "space_group": "P4/mmm", "property": "plasma frequency and Fermi velocity", "method": {"name": "r²SCAN", "program": "The DFT code and BoltzTraP2 26.3.1", "known_error": "In our tests on 28 metals, its plasma frequencies missed the measured ones by 13% in the median and were mostly too high, most of all in the magnets Fe and FeSn, at 1.7 and 2.6 times the measured."}, "notes": ["BoltzTraP2 interpolated the bands from 2166 irreducible k-points. The sums over the Fermi surface are at 300 K, without spin–orbit coupling. The plasma frequency is Drude's, unscreened. All electrons are taken to have one mean free path λ, which isn't calculated. Correlations that make electrons heavier are left out."], "values": {"plasma_frequency_eV": 7.92, "rms_fermi_velocity_1e5_m_per_s": 10.5, "resistivity_times_mean_free_path_1e-16_ohm_m2": 8.47, "lowest_plasma_frequency_eV": 7.85, "highest_plasma_frequency_eV": 8.05, "resistivity_times_mean_free_path_along_best_axis_1e-16_ohm_m2": 8.38, "resistivity_times_mean_free_path_along_worst_axis_1e-16_ohm_m2": 8.52}, "structure": {"cell": {"a": 3.703, "c": 11.09}, "sites": [["Cu", "1a", 0, 0, 0], ["Cu", "2e", 0, 0.5, 0.5], ["Cu", "2g", 0, 0, 0.3282], ["Cu", "4i", 0, 0.5, 0.1582], ["Au", "2h", 0.5, 0.5, 0.33], ["Zn", "1c", 0.5, 0.5, 0]], "relaxed_in": "r²SCAN", "starting_structure": "a calculated one from the Alexandria database"}, "ground_state": {"method": "r²SCAN", "program": "dft", "energy_above_hull_meV_per_atom": 9, "magnetic_order": "none"}, "notes_on_the_results": {"notes": ["The plasma frequency is 7.85 eV in the ab plane and 8.05 along c, with a root mean square of 7.92. On their own k-mesh, these sums have 0.28 states per eV and atom at the Fermi level.", "The resistivity times λ is 8.52 × 10⁻¹⁶ Ω m² in the ab plane and 8.38 along c, with a harmonic mean of 8.47."]}, "run_times": {"this_property": ["r²SCAN single point with band energies (12 atoms, 288 k-points, bands at 60 k-points): 24 s on 4 vCPUs (AMD EPYC).", "r²SCAN single point with band energies, 12 runs (12 atoms, 288 k-points): from 14 s (bands at 140 k-points) to 26 s (bands at 410 k-points) on 16 vCPUs (AMD EPYC), summing to 4.4 min.", "BoltzTraP2, band interpolation and Boltzmann transport, 5 runs (12 atoms): from 18 s (9 bands, 140 irreducible k-points) to 50 s (9 bands, 2,166 irreducible k-points) on 4 vCPUs (AMD EPYC), summing to 2.1 min.", "Together these used 80 vCPU-minutes."]}}